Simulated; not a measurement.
{"title": "On bare rutile GeO₂(110), one Ge atom takes 3 acac", "sort": "removal by an acid", "process": "A model of a step in thermal atomic layer etching. Materials and reagents are varied systematically, so this pair needn't be a known or workable etch.", "surface": "bare rutile GeO₂(110). The reacting atom is one of the top Ge atoms, chosen for its low coordination. It starts with 5 O as neighbours.", "notation": "Each energy is that of its equation's right side less the left, so it's negative where energy is released. What isn't in square brackets is a gas. acac is acetylacetonate.", "series": [{"series": "On oxides, a metal atom takes 3 acac", "what_changes": "the surface", "here": "bare rutile GeO₂(110)"}, {"series": "On the (110) face of a rutile dioxide, a metal atom takes 3 acac", "what_changes": "the compound", "here": "GeO₂"}, {"series": "On bare rutile GeO₂(110), one Ge atom takes 3 of an anionic ligand", "what_changes": "the ligand", "here": "acac"}, {"series": "On bare rutile GeO₂(110), one Ge atom takes one acac after another", "what_changes": "their number", "here": 3}], "method": {"slab": "The slab was cut from the bulk crystal, with 4 trilayers, of which the lowest 2 are held. Its back is bare and relaxed. For this record DFT relaxed all but the 96 held atoms of the slab's 192 (Ge₆₄O₁₂₈), in a periodic cell of 13.05 by 12.44 Å at 118° (1.43 nm²) that is 32.5 Å high.", "dft": "Plane-wave PAW DFT in our DFT code, with a cutoff of 570 eV (around which the plane waves fade out), the Γ point alone, Gaussian smearing of 0.02 eV and a dipole correction. Each gas is one molecule in a box, at the same cutoff. Structures were converged on r²SCAN+rVV10's own forces, to 0.03 eV/Å unless a doubt says otherwise, by our optimiser, in which a learned potential only chooses the next point. Each energy is then a single point with a search for lower electronic states, magnetic ones included. The values in HSE06-D3(BJ), rev-vdW-DF2, RPBE and ωB97M-V are such single points on r²SCAN+rVV10's structures, and not those methods' own minima or saddles. RPBE has no dispersion term, so can put a state that dispersion binds, as it does a large adsorbed molecule, far too high.", "search": "Each changed surface was searched with the potential PET-MAD-S 1.6, learned from r²SCAN without spin, with D3(BJ) added, in 576 to 720 relaxations from random starts, short hot dynamics, ligands placed anew, hops of anions and hops of protons. Only forms in which every ligand is whole and bonded to the reacting atom, and no other metal atom has moved by over 1.6 Å, were counted. Those counts include a deeper search, from new starts and with more moves of anions, for the surface with 2 acac on its Ge atom and 2 H on its O atoms and the surface with 3 acac on its Ge atom and 3 H on its O atoms. Molecules' shapes and spins were searched with the learned potential OrbMol-v2. DFT relaxed the lowest one or few of each, and its own lowest is given. A lower form may exist."}, "known_errors": ["This sort missed our check against whether acetylacetone etches oxide powders continuously, a little or not at all, which tests only an order. Over 9 cases, the energy of an atom's whole removal from one flat face in r²SCAN+rVV10 put 7 of 20 like pairs (35%) in the measured order, where the mark was 75% and chance gives 50%. So these energies alone don't tell which oxides an acid etches. No other acid was tested. Split afterwards, 4 of 6 pairs of one valence were right, but only 3 of the other 14. The likely reason is that these energies lack the entropy of the gas that is used up, and so favour a metal that takes more ligands.", "A search with twice the effort and another seed led DFT to a form of one of the changed surfaces over 0.1 eV lower in 11 of 46 repeated cases (by up to 1.33 eV). Those repeats were made without any deeper search. On halides, slabs with 1.5 to 2.1 times the atoms changed 12 cases' energies by 0.076 eV on average (2.1% of their mean size), and by at most 0.22. VASP, on the same structures and where it found the same total moments, changed 26 cases' energies by 0.035 eV on average (1.3% of their mean size), and by at most 0.18. A finer k-mesh changed 24 cases' energies by 0.007 eV on average (0.2% of their mean size), and by at most 0.08.", "With two or more ligands on the atom, one search alone can miss a far lower form. ", "Molecules and crystals passed our check of the changes between like cases, against measured or tabulated enthalpies, which include the vibrations that these energies lack. r²SCAN+rVV10's mean errors, with their shares of the enthalpies' mean size, were 0.17 eV (5%) for 19 sublimations of halides, 0.10 eV (9%) for 13 gaseous dimers and adducts, 0.31 eV (33%) for 9 gas reactions that each exchange two to four F for Cl (half of it from InF₃ alone) and 0.33 eV (35%) for 4 reactions that form gaseous acetylacetonates. In the first two groups its values mostly lie above the enthalpies. On r²SCAN+rVV10's structures the four shares were 4, 8, 50 and 52% in HSE06-D3(BJ); 11, 10, 39 and 46% in rev-vdW-DF2; 43, 42, 41 and 53% in RPBE; 4, 5, 35 and 24% in ωB97M-V.", "Energies are electronic ones, extrapolated to no smearing, with no zero-point, thermal or entropy terms and no spin–orbit coupling. They hold for this slab and coverage, and the slab's size wasn't varied for this case.", "These are differences between minima. No barrier was calculated, nor any decomposition of the ligands, and each gas is the one written molecule, though some would condense or form larger ones."], "doubts": ["Binding on this face changes with the number of layers. On the bare slab, split water is bound about 0.1 eV (7%) more weakly than with five or six.", "Some of these results are doubtful; see the notes after them."], "values": [{"quantity": "energy to take up the last ligand from its acid", "definition": "[the surface with 2 acac on its Ge atom and 2 H on its O atoms] + Hacac → [the surface with 3 acac on its Ge atom and 3 H on its O atoms]", "eV": {"r²SCAN+rVV10": -1.61, "HSE06-D3(BJ)": -1.44, "rev-vdW-DF2": -1.19, "RPBE": -0.05, "ωB97M-V": -1.63}, "agreement": "The 4 methods with dispersion agree on the sign, and span 0.44 eV, or 27% of r²SCAN+rVV10's value. RPBE, without dispersion, has the same sign as r²SCAN+rVV10."}], "notes": ["In the search for the surface with 2 acac on its Ge atom and 2 H on its O atoms, the learned potential met a form 2.02 eV below its own lowest, in which a ligand was no longer bonded to the reacting atom, and which DFT didn't calculate. That form was passed over, so the state may be metastable.", "With 2 acac, the Ge atom has moved 4.5 Å from its site, and is already partly removed.", "With 3 acac, the Ge atom has moved 4.5 Å from its site, and is already partly removed."], "states": {"about": "All of these are r²SCAN+rVV10's, unless a key names another method. An atom's number is its place in the cell, and a bonded neighbour is any atom within about 1.3 times the sum of the covalent radii. A slab's gap and edges are those of the whole thin slab at its k-points, surface states and underside included, so they aren't the material's own. The dipole is the whole cell's, and is positive where its positive end is on top. Numbers differ from state to state. Positions are those of the reacting atom, its ligands and their bonded neighbours, or of the atoms around a vacancy, with the vacuum along +z.", "each": [{"state": "the starting surface", "formula": "Ge₆₄O₁₂₈", "bonded_neighbours_Å": {"Ge154": "O138 1.79, O175 1.87, O170 1.87, O178 1.87, O183 1.87"}, "bonds_that_tie_it_to_the_surface_Å": {"Ge154": [1.79, 1.87, 1.87, 1.87, 1.87]}, "bader_charges_e": {"Ge154": 2.53}, "gap_eV": {"r²SCAN+rVV10": 2.3, "HSE06-D3(BJ)": 3.5}, "band_edges_from_the_vacuum_eV": {"r²SCAN+rVV10": {"highest_filled": -8.28, "lowest_empty": -5.98}, "HSE06-D3(BJ)": {"highest_filled": -9.14, "lowest_empty": -5.64}}, "dipole_e_Å": 0.0, "positions_Å": "O138 6.08 6.84 14.67; Ge154 6.08 6.84 16.47; O170 6.79 8.54 16.76; O175 4.27 7.17 16.76; O178 7.89 6.50 16.76; O183 5.37 5.14 16.76"}, {"state": "the surface with 2 acac on its Ge atom and 2 H on its O atoms", "formula": "Ge₆₄C₁₀H₁₆O₁₃₂", "other_starts_relaxed_by_dft_lie_higher_by_eV": [0.08, 0.16, 0.37], "bonded_neighbours_Å": {"Ge154": "O186 1.76, O215 1.84, O209 1.84, O193 1.86, O199 1.86", "H207": "O170 0.98", "H208": "O183 0.99"}, "bonds_that_tie_it_to_the_surface_Å": {"Ge154": [1.76]}, "ligands'_bonds_to_metal_atoms_Å": ["acac: O193–Ge154 1.86, O199–Ge154 1.86", "acac: O209–Ge154 1.84, O215–Ge154 1.84"], "rise_from_its_starting_place_Å": 3.26, "bader_charges_e": {"Ge154": 2.56, "O193": -1.21, "O199": -1.21, "O209": -1.21, "O215": -1.2, "sum over the ligands": -0.98}, "gap_eV": {"r²SCAN+rVV10": 2.32, "HSE06-D3(BJ)": 3.51}, "dipole_e_Å": 1.72}, {"state": "the surface with 3 acac on its Ge atom and 3 H on its O atoms", "formula": "Ge₆₄C₁₅H₂₄O₁₃₄", "other_starts_relaxed_by_dft_lie_higher_by_eV": [0.08, 0.17, 0.23], "bonded_neighbours_Å": {"Ge154": "O186 1.86, O230 1.86, O224 1.88, O209 1.89, O199 1.89, O215 1.95", "H207": "O183 0.99", "H208": "O170 0.98", "H223": "O188 0.98"}, "bonds_that_tie_it_to_the_surface_Å": {"Ge154": [1.86]}, "ligands'_bonds_to_metal_atoms_Å": ["acac: O193–Ge155 1.98, O199–Ge154 1.89", "acac: O209–Ge154 1.89, O215–Ge154 1.95", "acac: O224–Ge154 1.88, O230–Ge154 1.86"], "rise_from_its_starting_place_Å": 3.39, "bader_charges_e": {"Ge154": 2.62, "O193": -1.25, "O199": -1.23, "O209": -1.22, "O215": -1.23, "O224": -1.23, "O230": -1.24, "sum over the ligands": -1.78}, "gap_eV": {"r²SCAN+rVV10": 2.36, "HSE06-D3(BJ)": 3.45}, "band_edges_from_the_vacuum_eV": {"r²SCAN+rVV10": {"highest_filled": -5.31, "lowest_empty": -2.95}, "HSE06-D3(BJ)": {"highest_filled": -6.03, "lowest_empty": -2.58}}, "dipole_e_Å": 2.35, "positions_Å": "Ge154 7.45 4.16 19.85; Ge155 11.57 2.75 16.65; O170 6.86 8.63 16.77; O183 5.33 5.03 16.71; O186 7.56 4.13 18.00; O188 10.18 5.42 17.97; O193 11.38 2.97 18.61; C194 12.06 3.05 19.69; C195 13.44 2.52 19.79; C196 11.49 3.65 20.82; C197 10.17 4.06 20.98; C198 9.82 4.81 22.23; O199 9.28 3.76 20.09; H200 13.43 1.47 19.49; H201 13.83 2.62 20.80; H202 14.13 3.00 19.10; H203 12.15 3.82 21.66; H204 9.27 4.16 22.91; H205 9.17 5.65 22.00; H206 10.73 5.16 22.71; H207 5.86 5.73 16.25; H208 6.28 7.88 16.54; O209 7.16 2.30 19.74; C210 6.40 1.60 20.50; C211 6.03 0.27 19.95; C212 5.96 2.02 21.75; C213 6.38 3.21 22.34; C214 5.95 3.57 23.72; O215 7.15 4.06 21.77; H216 6.89 -0.21 19.48; H217 5.26 0.45 19.18; H218 5.61 -0.40 20.71; H219 5.31 1.36 22.32; H220 6.83 3.85 24.31; H221 5.41 2.77 24.21; H222 5.32 4.46 23.67; H223 10.56 4.65 18.44; O224 5.61 4.56 19.83; C225 5.09 5.73 19.69; C226 3.60 5.73 19.70; C227 5.82 6.92 19.59; C228 7.19 6.98 19.79; C229 7.91 8.28 19.83; O230 7.94 5.95 20.04; H231 3.17 6.64 19.28; H232 3.27 5.64 20.74; H233 3.24 4.84 19.19; H234 5.29 7.83 19.36; H235 8.90 8.15 19.37; H236 8.09 8.54 20.87; H237 7.36 9.08 19.35"}, {"state": "Hacac", "formula": "C₅H₈O₂", "bonded_neighbours_Å": {"H1": "O8 1.03"}, "bader_charges_e": {"H1": 0.65, "O8": -1.2}}]}, "notes_on_the_results": {"doubts": ["In the surface with 3 acac on its Ge atom and 3 H on its O atoms the ligands come within 2.8 Å of their periodic images, so its energy is that of a crowded layer."]}, "run_times": ["r²SCAN+rVV10 relaxation in our DFT code, with the learned potential PET-MAD choosing the steps, 9 runs (192 to 237 atoms): 78 to 218 s each on 16 vCPUs (AMD EPYC, Intel Xeon).", "r²SCAN+rVV10 single point in our DFT code, with a search for lower electronic states, 9 runs (192 to 237 atoms): 128 to 281 s each on 16 vCPUs (AMD EPYC, Intel Xeon, Intel Xeon 6975P-C).", "search for low forms with the learned potential PET-MAD and D3(BJ), 8 runs (192 to 237 atoms): 3,340 to 9,149 s each on 16 vCPUs (AMD EPYC, Intel Xeon).", "rev-vdW-DF2 single point in our DFT code, with a search for lower electronic states, 3 runs (192 to 237 atoms): 152 to 208 s each on 16 vCPUs (AMD EPYC 9755, Intel Xeon, Intel Xeon 6975P-C).", "RPBE single point in our DFT code, with a search for lower electronic states, 3 runs (192 to 237 atoms): 97 to 124 s each on 16 vCPUs (AMD EPYC, AMD EPYC 9755).", "HSE06-D3(BJ) single point in our DFT code, with a search for lower electronic states, 3 runs (192 to 237 atoms): 20 to 33 s each on one H100.", "ωB97M-V single point in our DFT code, with a search for lower electronic states, 3 runs (192 to 237 atoms): 46 to 71 s each on one H100.", "search for a molecule's low forms with the learned potential OrbMol-v2 (15 atoms): 105 s on 8 vCPUs (AMD EPYC).", "r²SCAN+rVV10 relaxation of a molecule in our DFT code, with the learned potential OrbMol-v2 choosing the steps (15 atoms): 28 s on 16 vCPUs (AMD EPYC).", "r²SCAN+rVV10 single point of a molecule in our DFT code, with a search for lower electronic states (15 atoms): 48 s on 8 vCPUs (AMD EPYC).", "rev-vdW-DF2 single point of a molecule in our DFT code, with a search for lower electronic states (15 atoms): 30 s on 8 vCPUs (AMD EPYC).", "RPBE single point of a molecule in our DFT code, with a search for lower electronic states (15 atoms): 18 s on 8 vCPUs (AMD EPYC).", "HSE06-D3(BJ) single point of a molecule in our DFT code, with a search for lower electronic states (15 atoms): 13 s on one H200.", "ωB97M-V single point of a molecule in our DFT code, with a search for lower electronic states (15 atoms): 21 s on one H200."]}